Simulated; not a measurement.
{"formula": "W2NiIr", "space_group": "Pmmm", "property": "Mössbauer parameters", "of": {"nucleus": "193Ir"}, "method": {"name": "r²SCAN", "program": "dft", "known_error": "These runs use's own PAW data, which differ from the ground state's."}, "notes": ["Spin–orbit coupling is left out, which can move the gradients at and beside W and Ir. In our tests it moved some heavy elements' by next to nothing, and Bi's in Bi₂Se₃ by over half.", "Where the asymmetry is near 1, the signs and Vzz's axis say little."], "values": {"sites": {"Ir": {"isomer_shift_mm_per_s": 1.04, "quadrupole_splitting_mm_per_s": -1.88, "Vzz_1e21_V_per_m2": -11.0, "asymmetry": 0.84, "Vzz_axis": "along b"}}}, "structure": {"cell": {"a": 2.72, "b": 3.876, "c": 5.339}, "sites": [["W", "2q", 0, 0, 0.2448], ["Ni", "1f", 0.5, 0.5, 0], ["Ir", "1h", 0.5, 0.5, 0.5]], "relaxed_in": "r²SCAN", "starting_structure": "a calculated one from the Alexandria database"}, "ground_state": {"method": "r²SCAN", "program": "dft", "energy_above_hull_meV_per_atom": 92, "magnetic_order": "none"}, "notes_on_the_results": {"notes": ["The parameters are for atoms at rest. Velocities are for the γ ray of 73 keV. The splitting has the sign of eQVzz, for the ground level's tabulated quadrupole moment Q of +751 mb (Stone, IAEA, INDC(NDS)-0833, 2021).", "By Löwdin's projections in the DFT code, Ir's d orbitals hold 7.89 electrons, and dxy + dx²−y² − (dxz + dyz)/2 − dz² is +0.03, with z along the axis of Vzz. These counts move charge from anions to cations, so they compare only between sites with like neighbours, and to about 0.03 electron. A positive imbalance makes Vzz more positive, but uneven p orbitals, which aren't counted, often outweigh it.", "The isomer shift is against Ir metal, from the density at the nucleus by a straight line that is fitted to the measured shifts of 7 sites. So few sites make the known error itself unsure, and five of them are complex ions, which we calculated in salts of our own choice."]}, "run_times": {"this_property": ["r²SCAN single point with electric field gradients (4 atoms, 17,400 k-points): 2.4 min on 4 vCPUs (Intel Xeon).", "r²SCAN single point with electric field gradients on a coarser k-mesh as a check (4 atoms, 6,930 k-points): 38 s on 4 vCPUs (Intel Xeon).", "r²SCAN single point (4 atoms, 3,672 k-points): 41 s on 4 vCPUs (Intel Xeon).", "Together these used 15 vCPU-minutes."]}}